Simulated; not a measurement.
{"formula": "La2Ir3AuSi4", "space_group": "P-4m2", "property": "band gap", "method": {"name": "HSE06, without phonons or spin–orbit coupling", "program": "dft", "known_error": "In our tests HSE06 closed several narrow gaps, of up to 0.3 eV, and an optical one of 0.75 eV. A zero can also be false where the real crystal has a lower symmetry."}, "structure": {"cell": {"a": 4.267, "c": 9.962}, "sites": [["La", "2g", 0, 0.5, 0.2598], ["Ir", "1a", 0, 0, 0], ["Ir", "2g", 0, 0.5, 0.6218], ["Au", "1b", 0.5, 0.5, 0], ["Si", "1c", 0.5, 0.5, 0.5], ["Si", "1d", 0, 0, 0.5], ["Si", "2g", 0, 0.5, 0.8627]], "relaxed_in": "r²SCAN", "starting_structure": "a calculated one from the Alexandria database"}, "values": {"band_gap_eV": 0.0, "band_gap_with_spin_orbit_eV": null}, "ground_state": {"method": "r²SCAN", "program": "dft", "energy_above_hull_meV_per_atom": 71, "band_gap_eV": 0.0, "band_gap_with_spin_orbit_eV": 0.0, "magnetic_order": "none"}, "notes_on_the_results": {"notes": ["HSE06 with spin–orbit coupling wasn't run, since so plain a metal would have no gap with it either."]}, "run_times": {"this_property": ["HSE06 single point with band energies (10 atoms, 147 k-points, bands at 5 k-points): 43 s on 16 vCPUs (AMD EPYC)."]}}